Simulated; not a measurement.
{"formula": "EuF2", "space_group": "Fm-3m", "property": "effective masses", "method": {"name": "r²SCAN without spin–orbit coupling or phonons, as the bare bands' conductivity masses, averaged over each edge's carriers at 300 K", "program": "The DFT code and BoltzTraP2 26.3.1", "known_error": "Our tests don't cover masses that fail their checks, or that are from a gap under 0.1 eV."}, "notes": ["Carrier masses, by BoltzTraP2 on the DFT code's bands in r²SCAN without spin–orbit coupling, whose gap is 0.05 eV. They are averaged over the carriers in all of a band edge's valleys at 300 K, with one relaxation time. The figures in these notes are only a guide, and aren't given as values.", "Values are capped at 50 mₑ. A heavier mass is only rough, and the interpolation's noise can make it far too light.", "r²SCAN puts europium's filled 4f states too high, so the holes here may be theirs where a real crystal's aren't.", "The remaining notes are on the crystal's structure and ground state.", "r²SCAN can make the volume of a compound of divalent Eu 5% too small.", "Going by its formulas, the lowest mixture of competing phases holds more trivalent Eu than the crystal does. r²SCAN binds that ion too weakly, and so puts the crystal too low against that mixture, by up to about 60 meV per atom.", "r²SCAN puts europium's filled 4f states too high, so the real gap may be much wider than r²SCAN's.", "r²SCAN can choose the wrong magnetic order, or give one to a crystal that really has none."], "caution": "Some of these results are doubtful; see the notes after them.", "structure": {"cell": {"a": 5.807}, "sites": [["Eu", "4a", 0, 0, 0], ["F", "8c", 0.25, 0.25, 0.25]], "relaxed_in": "r²SCAN", "starting_structure": "a measured one from the Crystallography Open Database"}, "values": {"electron_mass_mₑ": null, "hole_mass_mₑ": null}, "ground_state": {"method": "r²SCAN", "program": "dft", "energy_above_hull_meV_per_atom": 0, "magnetic_order": "ferromagnetic", "kind_of_order_is_decided_in_this_method": false}, "notes_on_the_results": {"notes": ["Electrons, whose edge lies at Γ: 0.50 mₑ in all directions. Their density-of-states mass, that of one band with both spins which would hold as many carriers as all their valleys do, is 0.31 mₑ. At the edge's own wavevector, the next band of its spin lies 2.84 eV higher. Among the states within 0.1 eV of the edge, that vertical distance falls to about 2.71 eV. The other spin's edge lies about 0.52 eV higher.", "Holes, whose edge lies at X: 80 mₑ in all directions. Their density-of-states mass, that of one band with both spins which would hold as many carriers as all their valleys do, is 47.1 mₑ. At the edge's own wavevector, the next band of its spin lies 0.10 eV lower. Among the states within 0.1 eV of the edge, that vertical distance falls to zero. The other spin's edge lies about 7.17 eV lower.", "With a gap under 0.1 eV the masses are unsure, since a slight error in the levels could close it, or change a light mass greatly.", "The remaining notes are on the crystal's structure and ground state.", "The magnetic order is undecided, since the lowest states are too close to rank with confidence.", "The gap depends on the order: in r²SCAN and on the same k-points, another state, with opposed spins and no net moment, has a gap of 0.30 eV."]}, "run_times": {"this_property": ["r²SCAN single point with band energies, 6 runs (3 atoms, 16×16×16 k-mesh, spin-polarised): from 7 s (bands at 22 k-points) to 15 s (bands at 320 k-points) on 4 vCPUs (AMD EPYC), summing to 55 s.", "BoltzTraP2, band interpolation and Boltzmann transport (3 atoms, 8 bands, 86 irreducible k-points): 25 s on 4 vCPUs (AMD EPYC).", "Together these used 5.3 vCPU-minutes."]}}